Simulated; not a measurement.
{"property": "capture of carriers at a defect's level", "host": "wurtzite AlN", "formula": "AlN", "space_group": "P6_3mc", "defect": "an interstitial N", "symbol": "N_i", "level": "(+1/0)", "series": ["Capture at the levels of N_i in wurtzite AlN", "Capture at the (+1/0) level of N_i in wurtzite AlN, alone and with a neighbouring defect", "Capture at the (+1/0) level of interstitials in wurtzite AlN", "Capture at the (+1/0) level of interstitial N, in several hosts"], "method": "Every value is calculated by DFT, and not measured, in our plane-wave PAW DFT code. Each is under its method's name: the screened hybrid HSE06; DD-r²SCAN, which is r²SCAN with a share of 1/ε∞ = 0.236 of unscreened exact exchange; the middle-range hybrid HISS; or plain r²SCAN, whose gap is too narrow. The cell has 160 sites, on r²SCAN's lattice, with one mean-value k-point and smooth cutoffs centred on 480 eV (HSE06 and HISS) and 510 eV (DD-r²SCAN and r²SCAN). Each charge's start came from a search of many sites, shapes and spins in r²SCAN and HSE06, on an earlier build. HSE06 relaxed those starts. To find two states that a downhill path joins, one charge's structure is then given the other charge and relaxed. Each method relaxed both states at those spins, and followed each along the line through the minima, with closed shells kept unpolarised. Lower electronic states were searched for at both minima's structures, and not at the other points. The points take a looser SCF tolerance than the default, which moved a test's energy by under 0.2 meV. Where the carrier leaves its orbital on the defect, the difference of the two curves is extended as a straight line. Levels have Kumagai and Oba's correction (Phys. Rev. B 89, 195205), and count from that method's own band edges. The ions beyond the cell are added, as a second vibration that a point charge displaces, to the relaxation energies, Huang–Rhys factors, light, barriers and cross-sections. Cross-sections follow Alkauskas, Yan and Van de Walle (Phys. Rev. B 90, 075202), on each method's anharmonic curves. All take HSE06's electron–phonon coupling with the bands within 26 meV of the edge, uncorrected for the cell's charge, and a point charge's Sommerfeld factor at HSE06's harmonic mean mass. That analysis is by our own code. There is no spin–orbit coupling, dispersion term, vibrational entropy or narrowing of the gap by vibrations.", "lab_check": {"result": "This kind missed most of the marks that were set before it was compared with measurements. Only its levels passed. The figures are HSE06's, mostly for Si, Ge and GaN, and no gate oxide or silicon nitride was checked.", "levels": "Passed in HSE06 and DD-r²SCAN, and missed in the other two. 55 of 57 were found, and missed by 0.13 eV on average (10% of the gap), and by up to 0.67. DD-r²SCAN's missed by 0.13, HISS's by 0.18 and r²SCAN's by 0.28. Differences within a host missed by 0.14 eV, which is 90% of their mean size, though those over 0.2 eV had the right sign in 93% of pairs. The only three in oxides (Ga₂O₃ and ZnO) were all about 0.4 eV too shallow (34 to 71% of their depth). HSE06's gaps of GaN and AlN are 8% too narrow, and the other hybrids' 5 to 16% too wide. Oxides' gaps may be further off.", "relaxation_energies": "Missed. 20 were too large by 0.17 eV on average (53% of the measured mean), as an offset and not a factor, and the other hybrids' were larger still. In GaN about 0.07 eV of that comes from how the measured ones are defined. Changes within a host were good to 28%, and those over 0.1 eV had the right sign in 96% of pairs. Ten phonon energies were 37% too low, largely as they leave out the ions beyond the cell.", "light": "Missed. All 16 energies were too low, by 0.45 eV on average (17%; DD-r²SCAN's missed by 12% and HISS's by 11%) and by up to 1.3 in ZnO, though changes over 0.2 eV within a host all had the right sign. Ten widths in GaN were within 11% on average, but their order was unreliable.", "cross_sections": "Missed badly. 30 of 44 got a value. The 16 that release under three times their relaxation energy were off by a median factor of 10, and by up to 10⁵. The other 14 were off by a median factor of about 6,000, and by up to 10¹⁰ or more, nearly all too low, as were all 7 at attractive centres.", "barriers": "Missed. The cross-sections' own had a value for only 11, which missed by 0.02 eV on average, or as much as their size. Of the 16 classical barriers on the curves, 8 were under 0.1 eV, and the rest were 0.12 to 2.3 eV. So a high barrier or a small cross-section here doesn't show that the real capture is slow."}, "known_error": "A random sample, of 69 levels of 25 defects, was repeated in HSE06 in a cell about twice as large, at one k-point. In gaps over 2 eV the levels moved by 0.3% of the gap on average, the relaxation energies by 1.5% of their mean and the barriers by 5% of theirs. In narrower gaps those were 1.3%, 7% and 27%, the last mostly in a few cases. Cross-sections typically moved under twofold, but at worst by over 10⁵ (in Ge). By the later, fuller set of those repeats, about one in nine distances between the minima, and one in seven Huang–Rhys factors, moved by 10% or more. Searching 26 crossings in all coordinates changed their barriers by about 20% of their mean, and lowered 5 by over 0.1 eV. In a small cell, VASP's HSE06 repeated 172 sums of the two relaxation energies to 0.3% of their mean in the wider gaps, and to 0.5% in the narrower. In one more it ended in another electronic state, and was 55% higher. A barrier that rests on an extended curve is rough. Searching 61 defects again, with three times the random moves, found a lower state at 7 of their 183 stable charges (4%).", "definitions": "Q is the mass-weighted distance along the straight line from the higher charge's minimum (x = 0) to the lower's (x = 1). A charge's relaxation energy is its energy at the other's structure above its own minimum. Its phonon energy is from the cell's curvature along Q about that minimum, and its Huang–Rhys factor counts the phonons in its relaxation. A barrier on the curves is the least classical energy at which the two states meet, with the carrier at its band's edge. Tunnelling or a crossing off the line can make a real activation energy far lower, and a repulsive centre's field adds to it. Marcus's is (released − λ)²/4λ, for the mean relaxation energy λ, where the two are within twofold. A capture is inverted if it releases more than the final charge's relaxation energy. Light's energies are vertical ones, between the level and that band's edge. They're given where they lie in the gap and both charges keep the carrier on the defect, and don't show that it glows. A width is at half height, for a Gaussian. It takes one vibration along the line for all those in the cell, and so is narrower than they would give wherever soft and stiff ones both take part. A cross-section is for direct capture by many phonons alone, into one final structure, and is the coefficient over √(3kT/m), with the density-of-states mass. It leaves out capture through excited or hydrogen-like states, other vibrations, Auger capture and light, so a real one can be far larger. The carrier is taken to be in its band, though many oxides trap holes by themselves. A host's atom between the sites, with an empty site beside it, has sometimes just swung aside by about 1 Å, with its bonds whole. A small v is a vacancy.", "notes_with_values_in_HSE06_unless_they_name_another_method": ["Some of these results are doubtful; see the notes after them."], "band_gap_eV": {"HSE06": 5.59, "DD-r²SCAN": 6.65, "HISS": 6.62, "r²SCAN": 4.91}, "level_above_valence_band_eV": {"HSE06": 2.22, "DD-r²SCAN": 2.77, "HISS": 2.67, "r²SCAN": 1.7}, "distance_between_the_minima_u½Å": {"HSE06": 2.07, "DD-r²SCAN": 2.06, "HISS": 2.02, "r²SCAN": 2.08}, "longest_move_of_an_atom_Å": {"HSE06": 0.37, "DD-r²SCAN": 0.37, "HISS": 0.36, "r²SCAN": 0.38}, "part_of_each_relaxation_energy_from_ions_beyond_the_cell_eV": 0.2, "states": [{"charge": 1, "net_spin_μB": 2, "structure_in_HSE06": "Of the host's other atoms, these have drawn apart: Al–N from 1.90 to 2.69 Å and N–Al from 1.89 to 2.62 Å.", "relaxation_energy_eV": {"HSE06": 1.32, "DD-r²SCAN": 1.4, "HISS": 1.44, "r²SCAN": 1.22}, "phonon_energy_meV": {"HSE06": 45, "DD-r²SCAN": 47, "HISS": 48, "r²SCAN": 44}, "Huang_Rhys_factor": {"HSE06": 27.0, "DD-r²SCAN": 28.0, "HISS": 28.0, "r²SCAN": 25.0}}, {"charge": 0, "net_spin_μB": 1, "structure_in_HSE06": "One N lies 0.76 Å from a 4-fold site of N, with 1 N at 1.36 Å and 3 Al at 1.84 to 2.24 Å. Of the host's other atoms, these have drawn apart: Al–N from 1.89 to 2.56 Å and Al–N from 1.89 to 2.56 Å.", "relaxation_energy_eV": {"HSE06": 1.22, "DD-r²SCAN": 1.26, "HISS": 1.28, "r²SCAN": 1.17}, "phonon_energy_meV": {"HSE06": 52, "DD-r²SCAN": 54, "HISS": 55, "r²SCAN": 52}, "Huang_Rhys_factor": {"HSE06": 21.0, "DD-r²SCAN": 21.0, "HISS": 22.0, "r²SCAN": 21.0}}], "electron_capture": {"reaction": "N_i(+1) + e⁻ → N_i(0)", "centre": "attractive", "energy_released_eV": {"HSE06": 3.38, "DD-r²SCAN": 3.88, "HISS": 3.95, "r²SCAN": 3.2}, "barrier_rests_on_an_extended_curve_in": "HSE06 and r²SCAN", "barrier_on_the_curves_eV": {"DD-r²SCAN": "not found, as the level stops moving", "HISS": "not found, as the level stops moving"}, "Marcus's_barrier_eV": {"HSE06": 0.88, "DD-r²SCAN": 1.22, "HISS": 1.23, "r²SCAN": 0.84}, "emitted_light_eV": {"HSE06": 2.16, "DD-r²SCAN": 2.62, "HISS": 2.66, "r²SCAN": 2.03}, "its_width_at_0_K_eV": {"HSE06": 0.54, "DD-r²SCAN": 0.55, "HISS": 0.56, "r²SCAN": 0.53}, "absorbed_light_that_frees_the_carrier_eV": {"HSE06": 4.69, "DD-r²SCAN": 5.28, "HISS": 5.39, "r²SCAN": 4.43}, "doubts_on_the_cross_section": "An attractive centre often captures much faster through its hydrogen-like states.", "direct_multiphonon_cross_section_at_300_K_cm²": {"HSE06": 1.1e-22, "r²SCAN": 4.2e-22}, "in_HSE06": {"coupling_eV_per_u½Å": 0.065, "coupling_taken_at": "N_i(0)", "Sommerfeld_factor_at_300_K": 11.0, "coefficient_at_300_K_cm³_per_s": 2.4e-15, "cross_section_cm²": {"150 K": 2.9e-23, "450 K": 9.6e-22}, "its_activation_energy_near_300_K_eV": 0.1}}, "hole_capture": {"reaction": "N_i(0) + h⁺ → N_i(+1)", "centre": "neutral", "energy_released_eV": {"HSE06": 2.22, "DD-r²SCAN": 2.77, "HISS": 2.67, "r²SCAN": 1.7}, "barrier_on_the_curves_eV": {"r²SCAN": 0.07}, "Marcus's_barrier_eV": {"HSE06": 0.18, "DD-r²SCAN": 0.39, "HISS": 0.31, "r²SCAN": 0.05}, "emitted_light_eV": {"HSE06": 0.9, "DD-r²SCAN": 1.36, "HISS": 1.23, "r²SCAN": 0.48}, "its_width_at_0_K_eV": {"HSE06": 0.63, "DD-r²SCAN": 0.66, "HISS": 0.68}, "absorbed_light_that_frees_the_carrier_eV": {"HSE06": 3.44, "DD-r²SCAN": 4.03, "HISS": 3.95, "r²SCAN": 2.87}, "doubts_on_the_cross_section": "The coupling is that of one of several orbitals of nearly the same energy, so the carrier's own may differ.", "direct_multiphonon_cross_section_at_300_K_cm²": {"HSE06": 2.6e-18, "DD-r²SCAN": 4e-20, "HISS": 2.5e-19, "r²SCAN": 4e-17}, "its_range_among_the_hybrids_in_decades": 1.8, "in_HSE06": {"coupling_eV_per_u½Å": 0.0037, "coupling_taken_at": "N_i(+1)", "Sommerfeld_factor_at_300_K": 1.0, "coefficient_at_300_K_cm³_per_s": 2.4e-11, "cross_section_cm²": {"150 K": 2.4e-18, "450 K": 3.6e-18}, "its_activation_energy_near_300_K_eV": 0.02}}, "agreement_between_methods": {"the_level_lies": {"in the gap's lower half": "HSE06, DD-r²SCAN, HISS and r²SCAN"}, "the_lower_barrier_on_the_curves_is": {"the hole's": "HSE06 and r²SCAN"}, "the_electron's_capture_is": {"inverted": "HSE06, DD-r²SCAN, HISS and r²SCAN"}, "the_hole's_capture_is": {"inverted": "HSE06, DD-r²SCAN, HISS and r²SCAN"}, "range_of_λ_among_the_hybrids_as_percent_of_its_mean": 7}, "atoms_in_HSE06": {"orbital_that_takes_the_carrier": "By Löwdin's projections at x = 0.5 and one k-point, which can make like atoms differ, it has 51% on N2 (mostly p) and 22% on N1 (mostly p), and 1% on the half of the atoms that is furthest from the defect.", "bonds_and_near_distances_that_change_most_Å_from_+1_to_0": ["Al3–N2 2.770 → 2.236", "N2–Al1 2.624 → 2.381", "Al3–N3 1.898 → 2.018", "N2–N1 1.261 → 1.360", "Al2–N1 1.917 → 1.838", "Al1–N1 1.897 → 1.833"], "columns": "atom | place at x = 0, in Å from the defect's middle | move to x = 1, in Å | moments at x = 0 and 1, in μB | Bader charges likewise", "nearest_atoms": ["N1 | 0.00 0.00 0.00 | 0.00 0.01 0.01 | 0.76 0.52 | -0.90 -1.14", "N2 | 0.00 -1.01 0.75 | 0.00 0.18 0.33 | 0.72 0.22 | -0.96 -1.45", "Al1 | 0.00 1.60 1.02 | 0.00 -0.05 -0.01 | 0.06 0.02 | 2.48 2.49", "Al2 | 0.00 -0.41 -1.87 | 0.00 -0.02 0.10 | 0.06 0.03 | 2.49 2.49", "Al3 | 0.00 -0.51 3.48 | 0.00 0.00 -0.18 | 0.01 0.00 | 2.49 2.50", "N3 | 0.00 -0.49 5.37 | 0.00 0.00 -0.07 | 0.00 0.00 | -2.48 -2.47"]}, "curves_in_HSE06": {"columns": "x | Q in u½Å | the cell's energy in eV above its own minimum, of N_i(+1) | of N_i(0). Brackets mark a point that the curve leaves out, as one charge's electrons are changing their state there or before it, and a dash one that wasn't obtained.", "points": ["-1.59 | -3.29 | 2.623 | –", "-1.19 | -2.46 | 1.419 | –", "-0.78 | -1.62 | 0.600 | –", "-0.36 | -0.75 | 0.131 | (1.584)", "0.00 | 0.00 | 0.000 | 1.019", "0.25 | 0.52 | 0.065 | 0.626", "0.50 | 1.04 | 0.268 | 0.303", "0.75 | 1.55 | 0.617 | 0.082", "1.00 | 2.07 | 1.116 | 0.000", "1.33 | 2.76 | 2.007 | 0.174", "1.61 | 3.33 | 2.928 | 0.638", "1.87 | 3.87 | (3.860) | 1.454", "2.10 | 4.36 | – | 2.675"]}, "host_crystal": {"primitive_cell_Å": ["3.1071 0.0000 0.0000", "-1.5536 2.6908 0.0000", "0.0000 0.0000 4.9789"], "supercell_matrix": [[-4, 0, 0], [1, -2, 2], [2, 5, 0]], "nearest_image_Å": 12.4, "means_over_directions_in_r²SCAN": {"optical_permittivity": 4.24, "static_permittivity": 8.23, "mean_longitudinal_optical_phonon_meV": 113}, "masses_of_one_band_and_valley_in_HSE06": {"electron": {"density_of_states": 0.3, "harmonic_mean": 0.3}, "hole": {"density_of_states": 1.6, "harmonic_mean": 0.64}}}, "notes_on_the_results": {"notes_with_values_in_HSE06_unless_they_name_another_method": ["In DD-r²SCAN and HISS the level stops moving along the line before it reaches the conduction band. An excited state, which an extended curve may follow, or other motions could still take it there, so this doesn't show that electrons are captured slowly."]}, "run_times": ["HSE06 relaxation and search for lower electronic states in our DFT code, 3 runs (161 atoms): 17 to 40 s each on one H100.", "HSE06 in our DFT code: both charges' relaxations, the points of both curves, and the searches for lower electronic states (161 atoms): 145 s on one H100.", "HSE06 relaxation of the perfect supercell, and band edges in the primitive cell, in our DFT code (160 atoms): 16 s on one H200.", "HSE06 electron–phonon couplings with the band edges in our DFT code (161 atoms): 96 s on one H100.", "DD-r²SCAN in our DFT code: both charges' relaxations, the points of both curves, and the searches for lower electronic states (161 atoms): 176 s on one H100.", "DD-r²SCAN relaxation of the perfect supercell, and band edges in the primitive cell, in our DFT code (160 atoms): 17 s on one H200.", "HISS in our DFT code: both charges' relaxations, the points of both curves, and the searches for lower electronic states (161 atoms): 181 s on one H100.", "HISS relaxation of the perfect supercell, and band edges in the primitive cell, in our DFT code (160 atoms): 34 s on one H200.", "r²SCAN in our DFT code: both charges' relaxations, the points of both curves, and the searches for lower electronic states (161 atoms): 680 s on 32 vCPUs (AMD EPYC 9755).", "r²SCAN relaxation of the perfect supercell, and band edges in the primitive cell, in our DFT code (160 atoms): 12 s on one H200."]}